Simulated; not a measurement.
{"formula": "Gd2Pd3PtSn2", "space_group": "P3m1", "property": "electric field gradients and quadrupole couplings", "method": {"name": "r²SCAN", "program": "our DFT code", "known_error": "These runs use our DFT code's usual PAW data, as the ground state did."}, "notes": ["The gradients are for atoms at rest. Vzz is the tensor's principal value of largest size. A coupling is the size of eQVzz/h, for the isotope's tabulated quadrupole moment Q (Stone, IAEA, INDC(NDS)-0833, 2021). A site's number counts its element's sites in the structure's order.", "Spin–orbit coupling is left out, which can move the gradients at and beside Gd, Pt and Sn. In our tests it moved some heavy elements' by next to nothing, and Bi's in Bi₂Se₃ by over half.", "The gradient at Gd1 and Gd2 is less sure than the known error says: in our tests on three metals, Gd's was 0.4 to 1.6 times the measured one.", "We haven't compared a gradient at Pt with measurement, so the known error doesn't cover it.", "The gradients are those of the magnetic state, whose order, uneven filling of the orbitals or slight distortion can give a site a gradient or an asymmetry that the structure's symmetry forbids. Where it makes a site's atoms differ, the largest is given. An NQR line leaves out the hyperfine field of that order, which would split it.", "The remaining notes are on the crystal's structure and ground state.", "r²SCAN can choose the wrong magnetic order in a metal."], "caution": "Some of these results are doubtful; see the notes after them.", "structure": {"cell": {"a": 4.568, "c": 9.066}, "sites": [["Gd", "1a", 0, 0, 0], ["Gd", "1b", "1/3", "2/3", 0.4966], ["Pd", "1a", 0, 0, 0.3354], ["Pd", "1a", 0, 0, 0.6651], ["Pd", "1b", "1/3", "2/3", 0.8296], ["Pt", "1b", "1/3", "2/3", 0.1625], ["Sn", "1c", "2/3", "1/3", 0.2446], ["Sn", "1c", "2/3", "1/3", 0.745]], "relaxed_in": "r²SCAN", "starting_structure": "a calculated one from the Open Quantum Materials Database"}, "values": {"sites": {"Gd1": {"Vzz_1e21_V_per_m2": -5.8, "asymmetry": 0.0, "isotope": "155Gd", "quadrupole_coupling_size_MHz": 178, "highest_NQR_line_MHz": 89.0}, "Gd2": {"Vzz_1e21_V_per_m2": -9.79, "asymmetry": 0.0, "isotope": "155Gd", "quadrupole_coupling_size_MHz": 301, "highest_NQR_line_MHz": 150}, "Pd1": {"Vzz_1e21_V_per_m2": -1.08, "asymmetry": 0.0, "isotope": "105Pd", "quadrupole_coupling_size_MHz": 17.2, "highest_NQR_line_MHz": 5.16}, "Pd2": {"Vzz_1e21_V_per_m2": null}, "Pd3": {"Vzz_1e21_V_per_m2": null}, "Pt": {"Vzz_1e21_V_per_m2": 2.21, "asymmetry": 0.0, "Vzz_axis": "along c (along its bonds to Gd and Pd)"}, "Sn1": {"Vzz_1e21_V_per_m2": 16.3, "asymmetry": 0.0}, "Sn2": {"Vzz_1e21_V_per_m2": 18.7, "asymmetry": 0.0}}}, "ground_state": {"method": "r²SCAN", "program": "our DFT code", "energy_above_hull_meV_per_atom": 5, "magnetic_order": "ferromagnetic", "kind_of_order_is_decided_in_this_method": false}, "notes_on_the_results": {"notes": ["In 10²¹ V/m², Vzz comes out as +0.42 (asymmetry 0.00) at Pd2 and −0.23 (asymmetry 0.00) at Pd3. That isn't given as a value, since it changes much with the k-points.", "At Pt, a coarser mesh of k-points changes the gradient by 18%.", "By Löwdin's projections in our DFT code, Pt's d orbitals hold 9.04 electrons, and dxy + dx²−y² − (dxz + dyz)/2 − dz² is −0.07, with z along the axis of Vzz. These counts move charge from anions to cations, so they compare only between sites with like neighbours, and to about 0.03 electron. A positive imbalance makes Vzz more positive, but uneven p orbitals, which aren't counted, often outweigh it.", "The gradient at Pd1 and Pt is what is left of large parts that cancel. In our repeats of gradients over 0.3 × 10²¹ V/m² that passed our other checks, our DFT code's and VASP's sizes differed by over a quarter at 3 of 36 sites of Pd.", "At Gd1, Gd2, Pd1, Sn1 and Sn2, a coarser mesh of k-points may change the gradient by up to a quarter, or by 0.04 × 10²¹ V/m² where it is small.", "The remaining notes are on the crystal's structure and ground state.", "The magnetic order is undecided, since the lowest states are too close to rank with confidence."]}, "run_times": {"this_property": ["Our DFT code, r²SCAN single point with electric field gradients (8 atoms, 2,916 k-points, spin-polarised): 2.0 min on 16 vCPUs (Intel Xeon).", "Our DFT code, r²SCAN single point with electric field gradients on a coarser k-mesh as a check (8 atoms, 1,344 k-points, spin-polarised): 98 s on 16 vCPUs (Intel Xeon).", "Our DFT code, r²SCAN single point (8 atoms, 576 k-points, spin-polarised): 44 s on 16 vCPUs (AMD EPYC).", "Together these used 70 vCPU-minutes."]}}